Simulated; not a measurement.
{"formula": "Ca2ZrO4", "space_group": "Pbam", "property": "effective masses", "method": {"name": "r²SCAN without spin–orbit coupling or phonons, as the bare bands' conductivity masses, averaged over each edge's carriers at 300 K", "program": "The DFT code and BoltzTraP2 26.3.1"}, "notes": ["A carrier's mass is the harmonic mean over directions.", "The distance to the next band is the least at one k-point, among the states within 0.1 eV of the edge.", "The remaining notes are on the crystal's structure and ground state.", "The gap in r²SCAN is typically 20 to 30% too narrow, by our tests."], "caution": "Some of these results are doubtful; see the notes after them.", "values": {"electron_mass_mₑ": 1.0, "electron_masses_by_direction_mₑ": {"along c": 0.61, "along a": 1.2, "along b": 2.5}, "electron_density_of_states_mass_mₑ": 1.1, "effective_density_of_conduction_states_at_300_K_per_cm3": 3.1e+19, "conduction_bottom_at": "Γ", "distance_to_the_next_conduction_band_eV": 0.07, "hole_mass_mₑ": 3.1, "hole_masses_by_direction_mₑ": {"along b": 2.2, "along c": 3.2, "along a": 4.9}, "hole_density_of_states_mass_mₑ": 5.3, "effective_density_of_valence_states_at_300_K_per_cm3": 3.1e+20, "valence_top_at": "Γ", "distance_to_the_next_valence_band_eV": 0.0}, "structure": {"cell": {"a": 5.716, "b": 9.854, "c": 3.289}, "sites": [["Ca", "4g", 0.0667, 0.3197, 0], ["Zr", "2b", 0, 0, 0.5], ["O", "4g", 0.2293, 0.0439, 0], ["O", "4h", 0.1389, 0.8055, 0.5]], "relaxed_in": "r²SCAN", "starting_structure": "a calculated one from the Open Quantum Materials Database"}, "ground_state": {"method": "r²SCAN", "program": "dft", "energy_above_hull_meV_per_atom": 0, "magnetic_order": "none"}, "notes_on_the_results": {"notes": ["The remaining notes are on the crystal's structure and ground state.", "Learned potentials relaxed some other structures of this formula and put them higher, and DFT didn't calculate them, so one may still be lower."], "on_the_method": {"known_error": "We have no test on bands as narrow as its holes', whose masses depend strongly on the functional, and whose real carriers often hop as small polarons, while in our tests the electrons' masses of 12 semiconductors were 8% off HSE06's."}}, "run_times": {"this_property": ["r²SCAN single point with band energies (14 atoms, 60 k-points, bands at 60 k-points): 7 s on 4 vCPUs (AMD EPYC).", "r²SCAN single point with band energies, 5 runs (14 atoms, 60 k-points): from 4 s (bands at 103 k-points) to 8 s (bands at 320 k-points) on 16 vCPUs (AMD EPYC), summing to 33 s.", "BoltzTraP2, band interpolation and Boltzmann transport (14 atoms, 7 bands, 644 irreducible k-points): 34 s on 4 vCPUs (AMD EPYC).", "Together these used 12 vCPU-minutes."]}}